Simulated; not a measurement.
{"formula": "CrGeSbO6", "space_group": "P4_2nm", "property": "phonon spectrum", "method": {"name": "harmonic phonons by finite displacements in r²SCAN+U", "program": "The DFT code for the forces and phonopy 4.13 for the interpolation, with our own scripts for the force constants and sums", "known_error": "In our tests of r²SCAN on magnetic insulators, mostly with a U, the highest optical frequency at Γ, without any longitudinal shift, was typically 1% from the measured one and at worst 35% (17 crystals), and the entropy, which lacks the spins' part, up to 22% too low (4)."}, "notes": ["The force constants are from frozen waves at 8 distinct wavevectors, on a superlattice that is at least 9 Å across.", "Its magnetic state has less symmetry than its space group, as has any distortion that comes with it, which can split modes, and where it makes two kinds of one named point, the softer is listed.", "The LO–TO splitting is from Born charges and ε∞ found by perturbation theory with PBEsol+U, on the crystal as relaxed in PBEsol+U, with a U of 2.8 eV on Cr, so the longitudinal modes and the highest frequency are less sure than the rest.", "On a superlattice under 10 Å across the displacements may be off by 5% or more, since it has few of the long waves on which they rest.", "The sums over the modes are given whether or not the crystal survives to each temperature, and leave out anharmonicity, thermal expansion and the spins' part.", "An instability between the calculated wavevectors could be missed, as could a weak one to a uniform strain.", "The Debye temperature is that of a Debye spectrum with the same mean frequency, and can lie far from the usual one, which rests on the sound waves.", "The dispersion's lines are in the reciprocal axes of the conventional cell, and run from Γ up to the wave that doubles the primitive cell. A point with * is interpolated, which is least sure for the lowest branches, and can make a real mode imaginary. At ζ = 0 the longitudinal modes have their shift for that direction. On a superlattice under 10 Å across, a low mode with * can be off by half or more, as one was in our test of HfVGe. The moments make some equivalent directions unlike. Each line is only one of those, and its indices don't say which.", "The values leave out spin–orbit coupling.", "The remaining notes are on the crystal's structure and ground state.", "In our tests on oxides, the gap in r²SCAN with a U missed measured ones by 0.5 eV on average, and was about as often too wide as too narrow.", "r²SCAN+U can choose the wrong magnetic order, or give one to a crystal that really has none."], "structure": {"cell": {"a": 4.536, "c": 8.993}, "sites": [["Cr", "2a", 0, 0, 0], ["Ge", "2a", 0, 0, 0.3327], ["Sb", "2a", 0, 0, 0.6668], ["O", "4c", 0.19, 0.19, 0.1725], ["O", "4c", 0.1914, 0.1914, 0.494], ["O", "4c", 0.2018, 0.2018, 0.8328]], "relaxed_in": "r²SCAN+U (U = 1 eV on Cr)", "starting_structure": "a calculated one from the Materials Project"}, "values": {"has_imaginary_modes": false, "highest_frequency_cm-1": 812, "optical_frequencies_at_gamma_cm-1": [134, 134, 140, 188, 188, 202, 242, 255, 255, 268, 279, 279, 292, 302, 302, 314, 314, 335, 336, 336, 342, 358, 359, 359, 377, 402, 425, 502, 502, 511, 540, 540, 565, 565, 568, 603, 608, 608, 614, 622, 622, 646, 654, 654, 676, 691, 716, 760, 777, 784, 809], "frequencies_at_zone_boundary_cm-1": {"Z": [79, 79, 88, 88, 162, 162, 179, 179, 204, 204, 239, 239, 272, 272, 291, 291, 304, 304, 313, 313, 323, 323, 332, 332, 360, 360, 389, 389, 417, 417, 497, 497, 547, 547, 562, 562, 585, 585, 603, 603, 628, 628, 629, 629, 652, 652, 680, 680, 730, 730, 767, 767, 801, 801], "M": [121, 121, 142, 142, 159, 159, 190, 190, 220, 220, 252, 252, 282, 282, 289, 289, 294, 294, 314, 314, 327, 327, 344, 344, 363, 363, 376, 376, 415, 415, 508, 508, 535, 535, 549, 549, 570, 570, 579, 579, 581, 581, 618, 618, 620, 620, 657, 657, 756, 756, 784, 784, 798, 798], "A": [125, 125, 137, 137, 172, 172, 205, 206, 242, 242, 262, 268, 274, 274, 276, 276, 280, 284, 292, 295, 310, 312, 312, 316, 383, 383, 403, 405, 415, 415, 505, 505, 526, 547, 554, 554, 561, 569, 578, 578, 580, 585, 608, 608, 631, 631, 655, 655, 751, 758, 787, 788, 795, 796], "X": [144, 144, 173, 173, 187, 187, 194, 194, 205, 205, 225, 225, 253, 254, 270, 270, 290, 290, 317, 317, 335, 335, 355, 355, 362, 362, 388, 388, 410, 410, 505, 505, 523, 523, 547, 547, 556, 556, 580, 580, 599, 599, 648, 648, 676, 676, 690, 690, 740, 740, 768, 768, 810, 810], "R": [154, 154, 173, 173, 184, 184, 198, 198, 214, 214, 231, 231, 255, 255, 284, 284, 289, 289, 303, 303, 317, 317, 318, 318, 380, 380, 388, 388, 421, 421, 505, 505, 531, 531, 539, 539, 560, 560, 584, 584, 600, 600, 648, 648, 678, 678, 682, 682, 739, 739, 784, 784, 796, 796]}, "dispersion_cm-1": {"(ζ, 0, 0)": {"ζ = 0": [0, 0, 0, 134, 134, 140, 188, 188, 202, 242, 255, 256, 268, 279, 292, 293, 302, 302, 314, 328, 335, 336, 342, 342, 358, 359, 377, 402, 409, 425, 502, 506, 511, 540, 540, 565, 568, 581, 603, 608, 610, 614, 622, 623, 646, 654, 676, 691, 716, 760, 777, 781, 784, 809], "ζ = 1/4*": [82, 106, 126, 144, 153, 174, 175, 197, 198, 229, 235, 248, 258, 265, 280, 289, 307, 311, 314, 323, 326, 327, 343, 349, 358, 368, 385, 392, 409, 420, 505, 506, 523, 534, 538, 555, 567, 567, 583, 590, 596, 606, 637, 648, 651, 675, 677, 710, 713, 755, 762, 781, 797, 811], "ζ = 1/2": [144, 144, 173, 173, 187, 187, 194, 194, 205, 205, 225, 225, 253, 254, 270, 270, 290, 290, 317, 317, 335, 335, 355, 355, 362, 362, 388, 388, 410, 410, 505, 505, 523, 523, 547, 547, 556, 556, 580, 580, 599, 599, 648, 648, 676, 676, 690, 690, 740, 740, 768, 768, 810, 810]}, "(ζ, ζ, 0)": {"ζ = 0": [0, 0, 0, 134, 134, 140, 188, 188, 202, 242, 255, 256, 268, 279, 292, 293, 302, 302, 314, 328, 335, 336, 342, 342, 358, 359, 377, 402, 409, 425, 502, 506, 511, 540, 540, 565, 568, 581, 603, 608, 610, 614, 622, 623, 646, 654, 676, 691, 716, 760, 777, 781, 784, 809], "ζ = 1/4*": [83, 110, 138, 166, 176, 188, 193, 200, 208, 210, 230, 240, 254, 266, 280, 290, 303, 309, 311, 315, 321, 330, 344, 360, 362, 365, 379, 391, 404, 420, 506, 507, 519, 532, 547, 550, 565, 571, 575, 579, 608, 615, 616, 621, 655, 664, 670, 693, 730, 757, 763, 785, 801, 811], "ζ = 1/2": [121, 121, 142, 142, 159, 159, 190, 190, 220, 220, 252, 252, 282, 282, 289, 289, 294, 294, 314, 314, 327, 327, 344, 344, 363, 363, 376, 376, 415, 415, 508, 508, 535, 535, 549, 549, 570, 570, 579, 579, 581, 581, 618, 618, 620, 620, 657, 657, 756, 756, 784, 784, 798, 798]}, "(0, 0, ζ)": {"ζ = 0": [0, 0, 0, 134, 134, 140, 188, 188, 202, 242, 255, 255, 268, 279, 279, 292, 302, 302, 314, 314, 335, 336, 336, 342, 358, 359, 359, 382, 402, 425, 502, 502, 540, 540, 565, 565, 568, 601, 608, 608, 613, 622, 622, 646, 654, 654, 675, 691, 716, 718, 760, 777, 786, 809], "ζ = 1/4*": [43, 43, 84, 118, 118, 151, 196, 196, 209, 215, 246, 246, 258, 286, 286, 293, 302, 302, 313, 313, 315, 334, 334, 347, 359, 360, 364, 392, 408, 423, 499, 499, 543, 543, 564, 564, 574, 596, 605, 605, 619, 625, 625, 640, 653, 653, 676, 686, 724, 724, 762, 772, 793, 807], "ζ = 1/2": [79, 79, 88, 88, 162, 162, 179, 179, 204, 204, 239, 239, 272, 272, 291, 291, 304, 304, 313, 313, 323, 323, 332, 332, 360, 360, 389, 389, 417, 417, 497, 497, 547, 547, 562, 562, 585, 585, 603, 603, 628, 628, 629, 629, 652, 652, 680, 680, 730, 730, 767, 767, 801, 801]}}, "density_of_states": {"bin_width_cm-1": 50, "percent_of_modes": [0, 1, 5, 8, 8, 10, 12, 7, 4, 0, 10, 11, 7, 6, 3, 7, 2]}, "mean_frequency_cm-1": 433, "mean_frequency_by_element_cm-1": {"Cr": 333, "Ge": 276, "Sb": 246, "O": 507}, "debye_temperature_of_the_mean_frequency_K": 831, "widest_gap_cm-1": 72, "branch_groups": [{"branches": 30, "range_cm-1": [0, 425], "kinetic_energy_percent": {"O": 45, "Ge": 19, "Sb": 18, "Cr": 18}}, {"branches": 24, "range_cm-1": [497, 812], "kinetic_energy_percent": {"O": 93}}], "zero_point_energy_meV_per_atom": 80.6, "vibrational_free_energy_meV_per_atom": {"50 K": 81, "100 K": 80, "200 K": 74, "298 K": 63, "600 K": -6, "1000 K": -150}, "vibrational_entropy_J_per_K_mol_atoms": {"50 K": 0.4, "100 K": 2.3, "200 K": 8.3, "298 K": 14.3, "600 K": 28.5, "1000 K": 40.4}, "isochoric_heat_capacity_J_per_K_mol_atoms": {"50 K": 1.1, "100 K": 5.1, "200 K": 12.7, "298 K": 17.3, "600 K": 22.5, "1000 K": 24.0}, "isochoric_specific_heat_at_298_K_J_per_g_K": 0.455, "mean_on_site_force_constant_N_per_m": {"Cr": 393, "Ge": 391, "Sb": 587, "O": 276}, "rms_displacement_along_one_axis_at_298_K_Å": {"Cr": 0.05, "Ge": 0.051, "Sb": 0.047, "O": 0.066}, "rms_displacement_along_one_axis_at_0_K_Å": {"Cr": 0.034, "Ge": 0.032, "Sb": 0.027, "O": 0.05}, "rms_displacement_by_axis_at_298_K_Å": {"Cr": {"c": 0.046, "perpendicular to c": 0.052}, "Ge": {"c": 0.046, "perpendicular to c": 0.053}, "Sb": {"c": 0.043, "perpendicular to c": 0.049}, "O": {"c": 0.057, "perpendicular to c": 0.07}}}, "ground_state": {"method": "r²SCAN+U", "program": "dft", "energy_above_hull_meV_per_atom": 0, "magnetic_order": "antiferromagnetic"}, "notes_on_the_results": {"notes": ["The optical frequencies at Γ are without the shift of the longitudinal modes, which takes none above the highest.", "The zone's boundary is listed only where a wave doubles the cell. The softest mode there has 42% of its kinetic energy on Sb, 23% on O, 22% on Ge and 13% on Cr, and moves the atoms mostly perpendicular to c.", "The forces are those of its calculated antiferromagnetic order at 0 K."]}, "run_times": {"this_property": ["r²SCAN+U single point, 244 runs (spin-polarised): from 22 s (36 atoms, 64 k-points) to 2.4 min (72 atoms, 32 k-points) on 16 vCPUs (AMD EPYC), summing to 4.2 h.", "PBEsol+U single point (36 atoms, 24 k-points, spin-polarised): 28 s on 4 vCPUs (AMD EPYC).", "PBEsol+U single point (36 atoms, 96 k-points, spin-polarised): 36 s on 16 vCPUs (AMD EPYC).", "PBEsol+U relaxation (36 atoms, 24 k-points, spin-polarised, 6 steps): 21 s on 16 vCPUs (AMD EPYC).", "PBEsol+U single point with band energies, 2 runs (36 atoms, 96 k-points, spin-polarised): 43 s (bands at 20 k-points) and 66 s (bands at 67 k-points) on 16 vCPUs (AMD EPYC).", "PBEsol+U DFPT permittivity and Born charges with their ground state (36 atoms, 54 k-points, further k-points of its own for the field's response, spin-polarised): 1.7 min on 16 vCPUs (AMD EPYC).", "phonopy, phonon spectrum and thermal properties from given force constants (18 atoms): 6 s on 4 vCPUs (AMD EPYC).", "phonopy, phonon density of states from given force constants (18 atoms): 3 s on 4 vCPUs (AMD EPYC).", "phonopy, phonon dispersion from given force constants (18 atoms): 2 s on 4 vCPUs (AMD EPYC).", "Together these used 68 vCPU-hours."]}}